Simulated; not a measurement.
{"formula": "AgCO2N6", "space_group": "P2/c", "property": "Bader charges", "method": {"name": "r²SCAN, with Bader's analysis of the density", "program": "our DFT code", "known_error": "In our tests on over 100 crystals, our DFT code's and VASP's mean charges of an element differed by 0.01 e in the median, and by about 0.3 e at most, in perchlorates, where our DFT code's match a calculation with all the electrons."}, "notes": ["Sites are numbered by element in the order of the structure's list, and are given only where an element's atoms differ by 0.05 e or more.", "A Bader charge is not an oxidation state: in a salt it's usually smaller, and in an alloy it also counts how the atoms share the space.", "Our own script averages the atoms' charges, and gives any maximum of the density on a bond between two like atoms of a non-metal or metalloid to those atoms.", "The remaining notes are on the crystal's structure and ground state.", "r²SCAN puts Cu's and Ag's filled d levels too high, so such a compound's gap is typically 0.6 to 1.1 eV too narrow, and can close."], "structure": {"cell": {"a": 6.696, "b": 5.107, "c": 14.26, "beta": 93.16}, "sites": [["Ag", "2a", 0, 0, 0], ["Ag", "2e", 0, 0.0139, 0.25], ["C", "4g", 0.4575, 0.2053, 0.2026], ["O", "4g", 0.0244, 0.3784, 0.8658], ["O", "4g", 0.3261, 0.3049, 0.8215], ["N", "4g", 0.2014, 0.448, 0.8568], ["N", "4g", 0.2436, 0.3065, 0.3863], ["N", "4g", 0.2613, 0.1627, 0.0813], ["N", "4g", 0.2707, 0.149, 0.1756], ["N", "4g", 0.4308, 0.2286, 0.0495], ["N", "4g", 0.4428, 0.2556, 0.3754]], "relaxed_in": "r²SCAN", "starting_structure": "a calculated one from the Materials Cloud three-dimensional crystals database, as copied in the data set Massive Atomic Diversity"}, "values": {"mean_charges_e": {"Ag": 0.73, "C": 1.14, "O": -0.54, "N": -0.13}, "charges_of_unlike_sites_e": {"N1": 0.64, "N2": -0.15, "N3": -0.11, "N4": -0.69, "N5": 0.0, "N6": -0.46}, "mean_basin_volumes_Å3": {"Ag": 19.8, "C": 6.2, "O": 15.2, "N": 10.4}}, "ground_state": {"method": "r²SCAN", "program": "our DFT code", "energy_above_hull_meV_per_atom": 772, "magnetic_order": "none"}, "notes_on_the_results": {"notes": ["The basins leave out 3% of the cell, where the density is under 0.001 electrons per bohr³."]}, "run_times": {"this_property": ["Our DFT code, r²SCAN single point with Bader charges (40 atoms, 80 k-points): 21 s on 16 vCPUs (Intel Xeon)."]}}